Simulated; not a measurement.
{"formula": "SrAg2SiF8", "space_group": "P2/m", "property": "phonon spectrum", "method": {"name": "harmonic phonons by finite displacements in r²SCAN", "program": "Our DFT code for the forces and phonopy 4.13 for the interpolation, with our own scripts for the force constants and sums", "known_error": "In our tests of r²SCAN, 11 of 136 crystals with a measured structure had an imaginary mode, and in 7 crystals whose lowest mode was at 20i to 73i cm⁻¹, VASP's lay within 9 cm⁻¹ of it."}, "notes": ["The LO–TO splitting is from Born charges and ε∞ found by perturbation theory in our DFT code with r²SCAN.", "The optical frequencies at Γ are without the shift of the longitudinal modes.", "The zone's boundary is listed only where a wave doubles the cell.", "The dispersion's lines are in the reciprocal axes of the conventional cell, and run from Γ up to the wave that doubles the primitive cell. A point with * is interpolated, which is least sure for the lowest branches, and can make a real mode imaginary. At ζ = 0 the longitudinal modes have their shift for that direction. On a superlattice under 10 Å across, a low mode with * can be off by half or more, as one was in our test of HfVGe. Here the interpolation may well make the lowest modes too soft.", "A negative frequency is an imaginary one.", "Wavevectors q are in the reciprocal axes of the conventional cell.", "The remaining notes are on the crystal's structure and ground state.", "r²SCAN puts Cu's and Ag's filled d levels too high, so such a compound's gap is typically 1 to 2 eV too narrow, and can close."], "caution": "Some of these results are doubtful; see the notes after them.", "structure": {"cell": {"a": 4.364, "b": 7.034, "c": 5.58, "beta": 95.2}, "sites": [["Ag", "2i", 0, 0.2665, 0], ["Sr", "1g", 0.5, 0, 0.5], ["Si", "1h", 0.5, 0.5, 0.5], ["F", "2m", 0.0046, 0, 0.2576], ["F", "2n", 0.1741, 0.5, 0.3167], ["F", "4o", 0.3669, 0.3245, 0.6744]], "relaxed_in": "r²SCAN", "starting_structure": "a calculated one from the Alexandria database"}, "values": {"has_imaginary_modes": null, "highest_frequency_cm-1": 820, "optical_frequencies_at_gamma_cm-1": [36, 58, 63, 73, 92, 95, 97, 107, 113, 126, 166, 175, 177, 178, 207, 224, 262, 267, 281, 323, 339, 390, 406, 420, 442, 468, 480, 484, 496, 661, 666, 715, 752], "highest_longitudinal_frequency_at_gamma_cm-1": 820, "frequencies_at_zone_boundary_cm-1": {"q = (1/2, 0, 1/2)": [-12, 22, 61, 64, 70, 86, 86, 91, 95, 97, 115, 132, 173, 175, 179, 209, 213, 213, 248, 264, 267, 281, 282, 304, 374, 402, 410, 460, 475, 481, 498, 525, 661, 684, 695, 763], "q = (1/2, 1/2, 1/2)": [8, 39, 46, 61, 76, 83, 95, 96, 100, 106, 123, 147, 147, 158, 176, 212, 215, 223, 252, 264, 275, 277, 280, 310, 374, 399, 402, 460, 475, 481, 502, 522, 661, 683, 704, 762], "q = (0, 1/2, 0)": [18, 32, 43, 46, 57, 63, 70, 83, 96, 101, 123, 124, 153, 159, 161, 186, 188, 207, 224, 262, 269, 318, 328, 346, 389, 405, 420, 442, 467, 480, 484, 504, 661, 666, 751, 774], "q = (0, 0, 1/2)": [32, 38, 43, 46, 55, 57, 79, 81, 92, 92, 121, 127, 151, 170, 184, 187, 188, 220, 262, 264, 265, 292, 306, 315, 398, 406, 420, 443, 474, 482, 490, 495, 664, 674, 701, 814], "q = (1/2, 0, 0)": [36, 47, 55, 62, 62, 78, 78, 91, 92, 93, 114, 117, 169, 173, 175, 176, 195, 214, 251, 256, 272, 280, 306, 329, 373, 400, 411, 461, 478, 478, 497, 501, 661, 680, 699, 796], "q = (0, 1/2, 1/2)": [39, 42, 45, 45, 56, 62, 84, 85, 105, 107, 124, 135, 151, 161, 183, 188, 189, 225, 262, 266, 276, 285, 293, 326, 399, 400, 414, 443, 479, 481, 488, 501, 665, 670, 720, 796], "q = (1/2, 1/2, 0)": [40, 44, 49, 49, 71, 74, 75, 82, 105, 111, 117, 128, 151, 166, 176, 186, 194, 210, 243, 261, 276, 288, 311, 327, 372, 399, 399, 461, 478, 480, 500, 501, 661, 677, 709, 788]}, "dispersion_cm-1": {"(ζ, 0, 0)": {"ζ = 0": [0, 0, 0, 36, 63, 73, 84, 92, 97, 107, 108, 116, 126, 173, 175, 177, 178, 207, 257, 261, 272, 281, 323, 339, 390, 406, 420, 451, 468, 483, 484, 496, 666, 690, 715, 788], "ζ = 1/4*": [29, 32, 36, 53, 64, 70, 87, 93, 97, 102, 103, 123, 143, 168, 174, 183, 195, 200, 257, 258, 276, 277, 312, 334, 390, 396, 416, 455, 471, 481, 493, 498, 663, 687, 707, 792], "ζ = 1/2": [36, 47, 55, 62, 62, 78, 78, 91, 92, 93, 114, 117, 169, 173, 175, 176, 195, 214, 251, 256, 272, 280, 306, 329, 373, 400, 411, 461, 478, 478, 497, 501, 661, 680, 699, 796]}, "(0, ζ, 0)": {"ζ = 0": [0, 0, 0, 36, 58, 63, 73, 92, 95, 97, 107, 113, 126, 166, 175, 178, 207, 214, 224, 262, 267, 310, 339, 345, 390, 406, 420, 442, 468, 480, 484, 503, 661, 666, 752, 773], "ζ = 1/4*": [15, 22, 33, 48, 57, 63, 72, 89, 90, 102, 117, 119, 125, 162, 174, 183, 203, 207, 224, 262, 268, 313, 335, 345, 390, 405, 420, 442, 467, 480, 484, 504, 661, 666, 752, 774], "ζ = 1/2": [18, 32, 43, 46, 57, 63, 70, 83, 96, 101, 123, 124, 153, 159, 161, 186, 188, 207, 224, 262, 269, 318, 328, 346, 389, 405, 420, 442, 467, 480, 484, 504, 661, 666, 751, 774]}, "(0, 0, ζ)": {"ζ = 0": [0, 0, 0, 36, 58, 64, 73, 92, 97, 104, 107, 116, 126, 175, 177, 178, 190, 207, 261, 264, 269, 281, 323, 339, 390, 406, 420, 443, 468, 484, 489, 496, 666, 674, 715, 809], "ζ = 1/4*": [19, 22, 39, 55, 56, 63, 69, 84, 87, 100, 117, 120, 144, 171, 179, 185, 188, 212, 261, 265, 273, 274, 319, 328, 394, 406, 420, 443, 471, 483, 490, 496, 665, 675, 708, 812], "ζ = 1/2": [32, 38, 43, 46, 55, 57, 79, 81, 92, 92, 121, 127, 151, 170, 184, 187, 188, 220, 262, 264, 265, 292, 306, 315, 398, 406, 420, 443, 474, 482, 490, 495, 664, 674, 701, 814]}}, "density_of_states": {"bin_width_cm-1": 50, "percent_of_modes": [8, 17, 11, 10, 6, 10, 5, 4, 5, 10, 3, 0, 0, 6, 2, 3, 0], "percent_imaginary": "<0.1"}, "mean_frequency_cm-1": null, "zero_point_energy_meV_per_atom": null, "vibrational_entropy_J_per_K_mol_atoms": null, "isochoric_heat_capacity_J_per_K_mol_atoms": null}, "ground_state": {"method": "r²SCAN", "program": "our DFT code", "energy_above_hull_meV_per_atom": 80, "magnetic_order": "none"}, "notes_on_the_results": {"notes": ["The force constants are from frozen waves at 8 distinct wavevectors, on a superlattice that is at least 8 Å across. One more wave was calculated, where the interpolation was imaginary.", "It isn't settled whether any mode is imaginary. The lowest calculated mode is 12i cm⁻¹ at q = (1/2, 0, 1/2). That mode's stiffness is within the calculation's noise of zero. It has 61% of its kinetic energy on Ag and 39% on F. F moves furthest.", "The sums over the modes don't count as values, since they need every mode to be real, which is in doubt. With every imaginary mode taken as a real one of the same size, the sums over the zone give a mean frequency of 282 cm⁻¹, a zero-point energy of 52.5 meV per atom, and at 298 K an entropy of 28.2 and a heat capacity of 20.6 J/(K·mol of atoms). The lowest gap in the spectrum runs from 346 to 372 cm⁻¹."]}, "run_times": {"this_property": ["Our DFT code, r²SCAN single point, 28 runs (12 atoms): from 18 s to 57 s (both of those: 96 k-points) on 4 vCPUs (Intel Xeon), summing to 16 min.", "Our DFT code, r²SCAN single point, 87 runs: from 10 s (24 atoms, 48 k-points) to 68 s (72 atoms, 15 k-points) on 16 vCPUs (Intel Xeon), summing to 30 min.", "Our DFT code, r²SCAN DFPT permittivity and Born charges with their ground state (12 atoms, 90 k-points, further k-points of its own for the field's response): 27 s on 16 vCPUs (Intel Xeon).", "phonopy, phonon spectrum and thermal properties from given force constants (12 atoms): 3 s on 4 vCPUs (AMD EPYC).", "phonopy, phonon density of states from given force constants (12 atoms): 2 s on 4 vCPUs (AMD EPYC).", "phonopy, phonon dispersion from given force constants (12 atoms): 1 s on 4 vCPUs (AMD EPYC).", "Together these used 9.2 vCPU-hours."]}}